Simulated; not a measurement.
{"formula": "SnB2O3F2", "space_group": "P31m", "property": "surface energy and band edges", "of": {"face": "(1 1 -2 1)", "terminations": ["Sn, with O2F2 at 0.63 Å beneath it as cut", "2 B, with O at 0.22 Å beneath it as cut"]}, "method": {"name": "r²SCAN on a slab", "program": "dft"}, "notes": ["The cut breaks 4.8 B–O (1.47 Å) and 4.8 Sn–O (2.27 Å) bonds per nm², for the two new faces together.", "The slab's two sides differ, so its energy and stress are their means, and any pair of numbers is in the order of the terminations.", "The slab is bare and stoichiometric. A learned potential (PET-OMat) chose its cut.", "The values leave out spin–orbit coupling.", "The remaining notes are on the crystal's structure and ground state.", "The gap in r²SCAN is typically 20 to 30% too narrow, by our tests."], "caution": "Some of these results are doubtful; see the notes after them.", "structure": {"cell": {"a": 4.509, "c": 4.78}, "sites": [["Sn", "1a", 0, 0, 0], ["B", "2b", "1/3", "2/3", 0.3987], ["O", "3c", 0.3941, 0, 0.2948], ["F", "2b", "1/3", "2/3", 0.6945]], "relaxed_in": "r²SCAN", "starting_structure": "a calculated one from the Open Quantum Materials Database", "slab": {"atoms": 72, "thickness_A": 18.4, "surface_cell": {"a": 6.57, "b": 6.57, "gamma": 107.1}}}, "values": {"mean_surface_energy_J_per_m2": null, "ionisation_energy_eV": null, "electron_affinity_eV": null}, "ground_state": {"method": "r²SCAN", "program": "dft", "energy_above_hull_meV_per_atom": 0, "magnetic_order": "none"}, "notes_on_the_results": {"notes": ["As cut, the slab has an electric field inside, from a polar cut or from charge that passes between its sides, and it wasn't relaxed. Another termination of this face needn't have one. Such a field tilts a slab's levels, and makes its energy depend on its thickness. So its figures are unreliable, and none is given as a value."], "on_the_method": {"known_error": "None applies, since it gives no value."}}, "run_times": {"this_property": ["The learned potential PET-OMat, first guess at the structure, which DFT may not use (8 atoms): 9 s on 4 vCPUs (AMD EPYC).", "The learned potential PET-OMat, screening and relaxations of candidate slabs, 5 runs (at most 128 atoms): from 72 s (1 face) to 6.2 min (13 faces) on 16 vCPUs, summing to 20 min.", "r²SCAN relaxation in a fixed cell, 2 runs (8 k-points, cell with vacuum): 42 s (48 atoms, 8 steps) and 69 s (80 atoms, 10 steps) on 16 vCPUs (AMD EPYC).", "r²SCAN single point, 13 runs: from 20 s (8 atoms, 2,592 k-points) to 8.8 min (144 atoms, 42 k-points, cell with vacuum) on 16 vCPUs (AMD EPYC), summing to 24 min.", "r²SCAN single point, 7 runs: from 9 s (8 atoms, 192 k-points) to 41 s (48 atoms, 6 k-points, cell with vacuum) on 4 vCPUs (AMD EPYC), summing to 2.5 min.", "r²SCAN single point with band energies (80 atoms, 15 k-points, bands at 22 k-points, cell with vacuum): 87 s on 16 vCPUs (AMD EPYC).", "r²SCAN single point with band energies, 2 runs (8 atoms, bands at 1 k-point): 8 s (4×4×4 k-mesh) and 8 s (96 k-points) on 4 vCPUs (AMD EPYC).", "HSE06 single point with band energies (8 atoms, 4×4×4 k-mesh, bands at 1 k-point): 14 s on 16 vCPUs (AMD EPYC).", "HSE06 single point (48 atoms, 6 k-points, cell with vacuum): 9.0 min on 16 vCPUs (AMD EPYC).", "Together these used 15 vCPU-hours.", "These runs were for 6 cuts of its faces together."]}}